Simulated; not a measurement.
{"formula": "Sr5Ti2N6", "space_group": "C2/c", "property": "point defect", "of": {"defect": "Tm on Sr's site", "site": ["Sr", "8f", 0.1559, 0.3812, 0.7213]}, "method": {"name": "r²SCAN supercell at one k-point, searched from several starting structures in PBEsol, corrected for its size, and set against HSE06's band edges, with the 4f electrons of Tm held in the core, as many as Tm³⁺ has", "program": "VASP 6.6.1, with our DFT code for the band edges and the permittivity, and pydefect 0.10.1 for the correction", "known_error": "This sort of defect wasn't checked systematically, but donors' levels deeper than 0.1 eV were 0.4 eV from measured ones on average, and anion vacancies' 0.6 eV; any level at which the 4f shell of Tm gains or loses an electron is missing, and so is any charge that needs one; formation energies were 0.5 eV off for Schottky and Frenkel pairs, nearly all in halides, and a like calculation of neutral oxygen vacancies was 0.8 eV off."}, "notes": ["Charges from +1 to −1 were calculated, in a supercell of 78 atoms whose images lie 10.6 Å apart. There, at one mean-value k-point, away from Γ, VASP relaxed twelve defect structures with PBEsol, and then, with r²SCAN, the best at each charge that the defect held. A relaxation stops, often at its first step in the second functional, once it is predicted to gain under 4 meV more in the first or 8 meV in the second, and that gain is counted. One that runs out of steps may have up to 50 meV left. The size correction (after Kumagai and Oba) uses a static permittivity of 15.0 to 19.2 by axis. Of three sites it is on the one that is lowest at a charge of +1, by 0.59 and 0.87 eV in PBEsol. Its other charges were started only there, and on another site its levels may differ.", "The remaining notes are on the crystal's structure and ground state.", "The gap in r²SCAN is typically 20 to 30% too narrow, by our tests."], "caution": "Some of these results are doubtful; see the notes after them.", "values": {"host_band_gap_eV": 2.59, "stable_charges": [1, 0], "further_charges_may_be_stable": true, "transition_levels": [{"charges": "+1/0", "above_valence_band_eV": 2.22, "below_conduction_band_eV": 0.37, "kind": "electron localised at the defect"}], "formation_energy_with_fermi_level_at_valence_band_top_eV": {"+1": -0.83, "0": 1.39}, "formation_energy_with_fermi_level_in_mid_gap_eV": 0.46, "growth_for_these_energies": {"favours_the_defect": "most", "chemical_potentials_from_elements_at_0_K_eV": {"Tm": -2.69, "Sr": -0.23}, "in_equilibrium_with": ["the phases into which the crystal would decompose, in its place", "solid Sr₄TiN₄ from the Materials Project", "solid SrTiN₂ from the Materials Project", "solid Sr₂N from the Materials Project", "solid TmN from the Materials Project"]}, "unpaired_electrons_outside_4f_shells": {"+1": 0, "0": 1}, "capture_of_a_carrier": {"charge_before": 0, "captures": "hole", "zero_phonon_line_eV": 2.22, "relaxation_energy_eV": 0.5, "mean_phonon_energy_meV": 62, "huang_rhys_factor": 8.1, "classical_barrier_to_nonradiative_capture_eV": 1.49, "emission_peak_if_radiative_eV": 1.72, "emission_width_at_300_K_eV": 0.45}}, "structure": {"cell": {"a": 10.581, "b": 6.826, "c": 13.593, "beta": 101.83}, "sites": [["Sr", "4e", 0, 0.1426, 0.25], ["Sr", "8f", 0.0402, 0.2371, 0.0012], ["Sr", "8f", 0.1559, 0.3812, 0.7213], ["Ti", "8f", 0.224, 0.3905, 0.4285], ["N", "8f", 0.0555, 0.4847, 0.3761], ["N", "8f", 0.1479, 0.0261, 0.6444], ["N", "8f", 0.2121, 0.1044, 0.4266]], "relaxed_in": "r²SCAN", "starting_structure": "a calculated one from the Materials Project"}, "ground_state": {"method": "r²SCAN", "program": "our DFT code", "energy_above_hull_meV_per_atom": 35, "magnetic_order": "none"}, "notes_on_the_results": {"notes": ["Aligned by the mean electrostatic potential, HSE06's valence-band top lies 0.44 eV below r²SCAN's, and its conduction-band bottom 0.11 eV above r²SCAN's, whose gap is 2.04 eV with the supercell's settings. Unless it is said below, a deep level stays put while those edges move, so its depth changes by that edge's shift.", "At the level (+1/0) the electron is localised on and around one Ti (one with 4 N neighbours). Its energy is taken from the orbital that it fills, in the distorted cell with that orbital empty, since r²SCAN would spread it out, and moves with the conduction-band bottom from r²SCAN to HSE06. It isn't known whether the defect can turn negative, since no starting structure put a second electron into the first one's distortion.", "At a charge of +1, it has 5 N at 2.27 to 2.51 Å, where Sr had 5 N at 2.53 to 2.70 Å. At a charge of 0 the defect has the localised electron. 42% of its orbital is on one Ti, with 37% on another Ti and 7% on one Tm nearby. The first Ti's 4 bonds to N, of 1.89 to 1.96 Å, lengthen by between 0.02 and 0.07 Å.", "These energies put the crystal 20 meV per atom above its competing phases of other formulas, which is within the functional's error, so it is taken as level with them, which narrows the chemical potentials' range or fixes them.", "At a charge of 0 the defect can capture a hole from the valence-band top, which frees 2.22 eV. The atoms then move, by 2.5 amu^½ Å in mass-weighted distance, and give 0.50 eV to phonons, so the emission peaks at 1.72 eV. Of that relaxation, 0.20 eV is the correction for the cell's size, mostly for the ions' polarisation beyond it. The motion and its forces are only those within the cell. By the forces that set off that motion, the phonons' mean energy is 62 meV, and so the Huang–Rhys factor is 8.1. That makes the band 0.41 eV wide at half its height in the cold, and 0.45 eV at 300 K. The two states' parabolas cross 1.5 eV up, which is the classical barrier to capture without light. Any error in HSE06's gap passes into these energies. Stiff modes rule the phonons' mean energy, so the Huang–Rhys factor is a lower bound. This isn't the light of a transition within Tm's own d or f shells, which wasn't calculated. In our tests in GaN, this method's emission peaks were 0.15 to 0.9 eV too low.", "The 4f electrons of Tm are held in the core, so any band edge, level or trapping that they would bring is left out. At a charge of −1 the extra electrons spread widely from each of the search's usual starting structures that settled in PBEsol, whose conduction band lies too low. So four distorted starting structures were relaxed again at a k-point where that band lies 0.16 eV higher. None gave a settled structure with those electrons localised in the gap. A DX centre isn't ruled out.", "N₂ is taken as no richer than at 1000 K and 1 bar, and all else is at 0 K. With the Fermi level less than 0.83 eV above the valence-band top its energy is below zero, so it would form until it had pushed the Fermi level back.", "Only the nearest neighbours are listed, so longer bonds may be left out. HSE06 often makes so wide a gap too narrow, by a few tenths of an eV or, in the widest, by over 2 eV, so levels may lie further from one edge or both than is given, and one just inside the true gap may be missed. The edges' error also passes into the formation energies of charged states, and of those with a shallow or localised carrier.", "The remaining notes are on the crystal's structure and ground state.", "The crystal lies 35 meV per atom above another structure of this formula, one built by analogy with a form of Ba₅Ti₂N₆, in space group P-1."]}, "run_times": {"this_property": ["Our DFT code, r²SCAN single point (26 atoms, 24 k-points): 22 s on 4 vCPUs (Intel Xeon).", "Our DFT code, HSE06 single point with band energies (26 atoms, 30 k-points, bands at 1 k-point): 3.3 min on 32 vCPUs (Intel Xeon).", "Our DFT code, r²SCAN single point with band energies (26 atoms, 42 k-points, bands at 4 k-points): 16 s on 16 vCPUs (Intel Xeon).", "Our DFT code, r²SCAN DFPT Γ-point phonons, permittivity and Born charges with their ground state (26 atoms, 32 k-points, further k-points of its own for the field's response): 3.8 min on 16 vCPUs (Intel Xeon).", "pydefect, finite-size charge corrections, 19 runs: 1 to 3 s each on 4 vCPUs, summing to 43 s.", "Its runs, timed or not, include those on the perfect crystal, and any on an element, but not those behind its hull of competing phases."]}}